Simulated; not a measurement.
{"formula": "C17H15IO2S", "space_group": "P-1", "property": "Bader charges", "method": {"name": "r²SCAN+rVV10, with Bader's analysis of the density", "program": "our DFT code", "known_error": "In our tests on over 100 crystals, our DFT code's and VASP's mean charges of an element differed by 0.01 e in the median, and by about 0.3 e at most, in perchlorates, where our DFT code's match a calculation with all the electrons."}, "notes": ["Sites are numbered by element in the order of the structure's list, and are given only where an element's atoms differ by 0.05 e or more.", "A Bader charge is not an oxidation state: in a salt it's usually smaller, and in an alloy it also counts how the atoms share the space.", "Our own script averages the atoms' charges, and gives any maximum of the density on a bond between two like atoms of a non-metal or metalloid to those atoms.", "The values leave out spin–orbit coupling.", "The remaining notes are on the crystal's structure and ground state.", "In a crystal of molecules, the gap in r²SCAN+rVV10 was typically 35 to 45% narrower than by G₀W₀ in our tests."], "values": {"mean_charges_e": {"C": 0.01, "H": 0.05, "O": -1.25, "S": 1.37, "I": 0.13}, "charges_of_unlike_sites_e": {"C1": -0.02, "C2": 0.01, "C3": 0.06, "C4": -0.26, "C5": 0.44, "C6": 0.03, "C7": 0.01, "C8": -0.18, "C9": 0.46, "C10": -0.03, "C11": 0.02, "C12": -0.03, "C13": -0.02, "C14": -0.19, "C15": -0.04, "C16": -0.04, "C17": 0.0, "H1": 0.06, "H2": 0.06, "H3": 0.03, "H4": 0.04, "H5": 0.08, "H6": 0.07, "H7": 0.04, "H8": 0.02, "H9": 0.07, "H10": 0.07, "H11": 0.02, "H12": 0.07, "H13": 0.03, "H14": 0.07, "H15": 0.04, "O1": -1.15, "O2": -1.34}, "mean_basin_volumes_Å3": {"C": 10.1, "H": 6.7, "O": 16.5, "S": 15.8, "I": 42.6}}, "structure": {"cell": {"a": 7.377, "b": 9.542, "c": 11.332, "alpha": 75.72, "beta": 82.77, "gamma": 72.08}, "sites": [["C", "2i", -0.0095, 0.4066, 0.3851], ["C", "2i", 0.0048, 0.3112, 0.1925], ["C", "2i", 0.0448, 0.2852, 0.3145], ["C", "2i", 0.0591, 0.1939, 0.1303], ["C", "2i", 0.1394, 0.1373, 0.3666], ["C", "2i", 0.1532, 0.0461, 0.1842], ["C", "2i", 0.193, 0.0179, 0.3067], ["C", "2i", 0.2825, 0.8874, 0.3969], ["C", "2i", 0.2811, 0.9352, 0.5023], ["C", "2i", 0.3037, 0.9442, 0.715], ["C", "2i", 0.3534, 0.8635, 0.6218], ["C", "2i", 0.3754, 0.8791, 0.829], ["C", "2i", 0.4315, 0.3368, 0.0195], ["C", "2i", 0.4357, 0.2895, 0.7192], ["C", "2i", 0.4564, 0.3491, 0.2367], ["C", "2i", 0.4763, 0.7161, 0.6478], ["C", "2i", 0.4951, 0.7313, 0.8559], ["H", "2i", -0.0213, 0.4904, 0.6683], ["H", "2i", 0.0675, 0.575, 0.8543], ["H", "2i", 0.162, 0.566, 0.5882], ["H", "2i", 0.067, 0.37, 0.4687], ["H", "2i", 0.1895, 0.9564, 0.1352], ["H", "2i", 0.2064, 0.0573, 0.6977], ["H", "2i", 0.3356, 0.9439, 0.8995], ["H", "2i", 0.3118, 0.4385, 0.0186], ["H", "2i", 0.3318, 0.2794, 0.6635], ["H", "2i", 0.3592, 0.4626, 0.2197], ["H", "2i", 0.3845, 0.2564, 0.9864], ["H", "2i", 0.3822, 0.3941, 0.7515], ["H", "2i", 0.4559, 0.6333, 0.0452], ["H", "2i", 0.4699, 0.1919, 0.7951], ["H", "2i", 0.477, 0.3475, 0.4232], ["O", "2i", 0.1941, 0.0876, 0.4841], ["O", "2i", 0.209, 0.6931, 0.2959], ["S", "2i", 0.351, 0.701, 0.3759], ["I", "2i", 0.0129, 0.7575, 0.0526]], "relaxed_in": "r²SCAN+rVV10", "starting_structure": "a measured one from the Crystallography Open Database"}, "ground_state": {"method": "r²SCAN+rVV10", "program": "our DFT code", "energy_above_hull_meV_per_atom": 198, "magnetic_order": "none"}, "notes_on_the_results": {"notes": ["The remaining notes are on the crystal's structure and ground state.", "Its volume ends 5% smaller than in the measured structure from which it began. The calculation leaves out thermal and zero-point expansion."]}, "run_times": {"this_property": ["Our DFT code, r²SCAN+rVV10 single point with Bader charges (72 atoms, 60 k-points): 74 s on 16 vCPUs (Intel Xeon)."]}}